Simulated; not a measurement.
{"formula": "SrMg3TiN4", "space_group": "I4_1/a", "property": "point defect", "of": {"defect": "N vacancy", "site": ["N", "16f", 0.0758, 0.0759, 0.6864]}, "method": {"name": "DD-RSH-CAM supercell at one k-point, with the atoms held where r²SCAN left them after a search in PBEsol, and corrected for its size", "program": "Our DFT code for the hybrid's energies, with VASP 6.6.1 for the search and the defect's orbitals, our DFT code for the band gap and the permittivities, and pydefect 0.10.1 for the correction", "known_error": "Seven anion vacancies' levels were 0.2 eV from measured ones on average. Those checks against measurement, and any on this hybrid's levels in the notes, took its energies from VASP, and weren't repeated with our DFT code's, which are used here."}, "notes": ["Only the nearest neighbours are listed, so longer bonds may be left out.", "The remaining notes are on the crystal's structure and ground state.", "The gap in r²SCAN is typically 20 to 30% too narrow, by our tests."], "values": {"host_band_gap_eV": 4.07, "stable_charges": [3, 2, 1, 0, -1], "transition_levels": [{"charges": "+3/+2", "above_valence_band_eV": 1.04, "below_conduction_band_eV": 3.03}, {"charges": "+2/+1", "above_valence_band_eV": 1.75, "below_conduction_band_eV": 2.32}, {"charges": "+1/0", "above_valence_band_eV": 2.72, "below_conduction_band_eV": 1.35}, {"charges": "0/-1", "above_valence_band_eV": 3.45, "below_conduction_band_eV": 0.62}]}, "structure": {"origin_choice": 2, "cell": {"a": 11.845, "c": 13.731}, "sites": [["Sr", "16f", 0.2446, 0.0042, 0.3155], ["Mg", "16f", 0.0158, 0.4021, 0.8177], ["Mg", "16f", 0.023, 0.4083, 0.5596], ["Mg", "16f", 0.0237, 0.4078, 0.0626], ["Ti", "16f", 0.0273, 0.4205, 0.31], ["N", "16f", 0.0631, 0.0862, 0.4276], ["N", "16f", 0.0657, 0.0787, 0.1943], ["N", "16f", 0.0758, 0.0759, 0.6864], ["N", "16f", 0.0848, 0.0837, 0.9422]], "relaxed_in": "r²SCAN", "starting_structure": "a guess, made by putting other elements into another crystal's structure, and relaxing or resizing it with learned potentials"}, "ground_state": {"method": "r²SCAN", "program": "our DFT code", "energy_above_hull_meV_per_atom": 0, "magnetic_order": "none"}, "notes_on_the_results": {"notes": ["Charges from +3 to −1 were calculated, in a supercell of 72 atoms whose images lie 10.8 Å apart. There, at one mean-value k-point, away from Γ, VASP relaxed 14 defect structures with PBEsol, and then, with r²SCAN, the best at each charge that the defect held. A relaxation stops, often at its first step in the second functional, once it is predicted to gain under 4 meV more in the first or 8 meV in the second, and that gain is counted. One that runs out of steps may have up to 50 meV left. The size correction (after Kumagai and Oba) uses a static permittivity of 15 to 22 by axis. Of three sites it is on the one that is lowest at a charge of +3, by 0.67 and 1.11 eV in PBEsol. Its other charges were started only there, and on another site its levels may differ. Of the four sites that N has, only three were calculated.", "VASP then ran DD-RSH-CAM on five of the defect's structures and on the perfect cell, with the atoms held. Those are the states that were stable in r²SCAN or might become so, and the hybrid hasn't tested any other charge. The valence-band top is the perfect cell's highest level, moved by r²SCAN's step from its k-point to the true top, and the gap of 4.1 eV is DD-RSH-CAM's by our DFT code. DD-RSH-CAM's share of exact exchange falls from 100% at short range to 19% at long range, which is the inverse of the crystal's electronic permittivity, and is half way between at 0.4 Å. Where a band edge is made of d levels whose shell isn't full, DD-RSH-CAM's gap can be far too wide: by 1 to 3 eV in the monoxides from MnO to NiO (Liu et al., 2020, J. Phys.: Condens. Matter 32, 015502). In our tests it is 0.7 eV too wide in TiO₂, whose shell is empty, and in LiCoO₂, whose cobalt has no moment, it is 6.5 eV where HSE06 gives 4.2. Our DFT code then ran each of VASP's DD-RSH-CAM supercells again, with its own PAW files, starting from VASP's spins, and sought no other spin. The hybrid's energies and forces, the potentials for its size corrections and the perfect cell's levels are all our DFT code's. VASP's runs give only the shapes and heights of the defect's orbitals, which decide whether a state counts, and the atoms' shares of the spin.", "As the Fermi level rises through the gap, the defect's charge goes from +3 to +2, then +1, then 0, then −1. (+3/+2) lies 1.04 eV above the valence-band top and 3.03 eV below the conduction-band bottom. (+2/+1) lies 1.75 eV above the valence-band top and 2.32 eV below the conduction-band bottom. (+1/0) lies 2.72 eV above the valence-band top and 1.35 eV below the conduction-band bottom. (0/−1) lies 3.45 eV above the valence-band top and 0.62 eV below the conduction-band bottom.", "Counting from the valence-band top, the study from r²SCAN's energies, in HSE06's gap of 3.6 eV, has (+3/+2) at 0.65 eV; (+2/+1) at 1.38 eV; (+1/0) at 2.41 eV; (0/−1) at 2.98 eV. That puts (+3/+2) 2.95 eV, (+2/+1) 2.22 eV, (+1/0) 1.19 eV and (0/−1) 0.61 eV below HSE06's conduction-band bottom.", "At a charge of +3, one N atom nearby moves 1.0 Å towards the site, and then has 2 Ti at 1.93 to 2.02 Å and 2 Mg at 2.05 Å. At a charge of +2, with one unpaired electron, one N atom nearby moves 1.0 Å towards the site, and then has 2 Ti at 1.93 to 2.03 Å and 2 Mg at 2.05 Å. At a charge of +1, its nearest Ti (at first 1.93 Å away) moves about 0.1 Å outwards, and its 3 nearest Mg (at first 2.04 to 2.12 Å away) move about 0.05 Å outwards. At a charge of 0, with one unpaired electron and 67% of the atoms' spin on one Ti, its nearest Ti (at first 1.93 Å away) moves about 0.3 Å outwards, and its 3 nearest Mg (at first 2.04 to 2.12 Å away) move by under 0.05 Å on average. At a charge of −1, its nearest Ti (at first 1.93 Å away) moves about 0.4 Å outwards, and its 3 nearest Mg (at first 2.04 to 2.12 Å away) move about 0.05 Å inwards."]}, "run_times": {"this_property": ["Our DFT code, r²SCAN DFPT permittivity and Born charges with their ground state (72 atoms, 16 k-points, further k-points of its own for the field's response): 98 s on 16 vCPUs (Intel Xeon).", "Our DFT code, RPA@r²SCAN dielectric matrix at one q-point with its ground state (72 atoms, 1 k-point, 4,018 empty bands, 100 eV screening cutoff): 14 min on 16 vCPUs (Intel Xeon).", "Our DFT code, DD-RSH-CAM single point (72 atoms, 2×2×2 k-mesh): 4.6 min on 32 vCPUs (Intel Xeon).", "Our DFT code, DD-RSH-CAM's screened stand-in single point with band energies (72 atoms, 2×2×2 k-mesh, bands at 2 k-points): 8.8 min on 32 vCPUs (Intel Xeon).", "Our DFT code, r²SCAN single point (72 atoms, 16 k-points): 14 s on 16 vCPUs (Intel Xeon).", "Our DFT code, HSE06 single point with band energies (72 atoms, 2×2×2 k-mesh, bands at 2 k-points): 4.5 min on 32 vCPUs (Intel Xeon).", "Our DFT code, r²SCAN single point with band energies (72 atoms, 3×3×3 k-mesh, bands at 4 k-points): 13 s on 16 vCPUs (AMD EPYC).", "Our DFT code, r²SCAN DFPT Γ-point phonons, permittivity and Born charges with their ground state (72 atoms, 16 k-points, further k-points of its own for the field's response): 10 min on 16 vCPUs (Intel Xeon).", "pydefect, finite-size charge corrections, 23 runs: 2 to 4 s each on 4 vCPUs, summing to 56 s.", "Our DFT code, DD-RSH-CAM single point of a supercell, 6 runs (1 k-point): from 5.5 min to 15 min (both of those: 71 atoms, spin-polarised) on 4 vCPUs (Intel Xeon), summing to 53 min.", "Its runs, timed or not, include those on the perfect crystal, and the semilocal search for the defect's structures."]}}